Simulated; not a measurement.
{"formula": "Pb2MnSbO8", "space_group": "C2/m", "property": "band gap", "method": {"name": "HSE06, without phonons or spin–orbit coupling", "program": "dft", "known_error": "In our tests on 44 magnetic insulators of 3d metals, HSE06 missed the measured gap, mostly an edge of absorption, by 0.7 eV on average, and was usually too wide."}, "notes": ["Whether the gap is direct is judged in the zone of the magnetic cell, which is twice as large as the crystal's primitive cell and folds its bands.", "Spin–orbit coupling, which is left out, may narrow or close this gap.", "In our tests on 186 insulators with lead, it took 0.3 eV off the gap in the median, and up to 1.4.", "HSE06 can hold up moments and open a false gap in a compound that is really a metal, as many with one d electron or a mixed valence are.", "HSE06 with spin–orbit coupling isn't set up here for magnets.", "The remaining notes are on the crystal's structure and ground state.", "Without a U, r²SCAN can turn an insulating oxide or halide with moments into a metal.", "r²SCAN can give a metal moments that are too large, or that the real one lacks, and can choose the wrong order."], "caution": "The crystal's structure or ground state is in some doubt; see the notes after the results.", "values": {"band_gap_eV": 0.69, "gap_type": "indirect", "least_direct_gap_eV": 1.06, "band_gap_with_spin_orbit_eV": null}, "structure": {"cell": {"a": 6.841, "b": 6.711, "c": 6.539, "beta": 92.5}, "sites": [["Pb", "4i", 0.4937, 0, 0.245], ["Mn", "2a", 0, 0, 0], ["Sb", "2c", 0, 0, 0.5], ["O", "4g", 0, 0.287, 0], ["O", "4h", 0, 0.2947, 0.5], ["O", "4i", 0.1727, 0, 0.2523], ["O", "4i", 0.1909, 0, 0.7342]], "relaxed_in": "r²SCAN", "starting_structure": "a calculated one from the Alexandria database"}, "ground_state": {"method": "r²SCAN", "program": "dft", "energy_above_hull_meV_per_atom": 112, "band_gap_eV": 0.0, "band_gap_with_spin_orbit_eV": 0.0, "magnetic_order": "antiferromagnetic", "kind_of_order_is_decided_in_this_method": false}, "notes_on_the_results": {"notes": ["The structure was relaxed as a metal's, since r²SCAN leaves it no gap.", "The remaining notes are on the crystal's structure and ground state.", "The magnetic order is undecided, since the lowest states are too close to rank with confidence.", "The ground state's Fermi level lies about 0.7 eV above a gap of about 0.6 eV, with 2 electrons between them for every 24 atoms."]}, "run_times": {"this_property": ["HSE06 single point with band energies (24 atoms, 54 k-points, bands at 5 k-points, spin-polarised): 87 s on 16 vCPUs (Intel Xeon).", "HSE06 single point with band energies (24 atoms, 54 k-points, bands at 5 k-points, spin-polarised): 99 s on 32 vCPUs (Intel Xeon).", "PBEsol+U single point, 2 runs (24 atoms, 12 k-points, spin-polarised): 10 to 17 s each on 4 vCPUs (Intel Xeon).", "PBEsol+U search for the lowest filling of the orbitals (24 atoms, 12 k-points, spin-polarised, light settings): 26 s on 4 vCPUs (Intel Xeon).", "Together these used 80 vCPU-minutes."]}}